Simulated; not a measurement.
{"formula": "BaSrSn6", "space_group": "R-3m", "property": "optical response and colour of a metal", "method": {"name": "r²SCAN", "program": "dft", "known_error": "In our tests on 21 metals, its reflectance near 633 nm missed the measured one by 4 percentage points in the median, but by 19 to 28 in copper, TiN and AuAl₂, and in an earlier test by 38 in VN."}, "notes": ["The spectrum is that of independent particles, without local fields or spin–orbit coupling. The free electrons' damping isn't calculated, but taken as 0.1 eV. The transitions between bands are smeared by 0.1 eV, and their lifetimes, which would smooth peaks and dips, are left out.", "A reflectance is a flat surface's at normal incidence, and the colour is that of its mirror reflection in daylight. They and ε are means over polarisations. The film is free-standing and has that mean ε, and the sunlight is AM1.5G. The sphere is far smaller than the wavelength, and a value for a range is a mean over photon energy.", "The lowest plasmon is taken as the first energy at which ε₁ rises through zero with an ε₂ under 2, or under 5 if that zero is sharp. The strongest peak of energy loss can lie far higher. Over 8 eV ε₁ often grazes zero, so the plasmon can be many eV wide, and another zero could have counted. Its energy hasn't been tested against measurement.", "The remaining notes are on the crystal's structure and ground state.", "r²SCAN puts grey tin, the reference for Sn, about 0.1 eV per atom too far below white tin, the metal (against the real difference in Mehl et al., arXiv:2010.07168). So a metal's formation energy can be about 0.1 eV too high for each Sn atom, as our fit to measured intermetallics also finds, with a wide scatter. That changes its energy above the hull only where elemental Sn is a competing phase."], "caution": "The crystal's structure or ground state is in some doubt; see the notes after the results.", "values": {"unscreened_plasma_energy_of_free_electrons_eV": 3.53, "least_unscreened_plasma_energy_over_polarisations_eV": 2.88, "polarisation_of_plasmon_and_onset": "along c", "lowest_plasmon_eV": 11.9, "interband_onset_eV": null, "reflectance_percent": {"450 nm": 68, "550 nm": 66, "633 nm": 66, "650 nm": 66}, "permittivity_at_633_nm": {"ε1": -9.4, "ε2": 25}, "interband_ε2": {"0.5 eV": 109, "0.75 eV": 61, "1 eV": 44, "1.25 eV": 35, "1.5 eV": 28, "2 eV": 24, "3 eV": 11, "5 eV": 5.3}, "plasmonic_quality_−ε1/ε2_at_633_nm": 0.37, "colour_CIELAB": {"L*": 85, "a*": 0, "b*": -1, "C*": 1}, "sunlight_absorbed_by_an_opaque_piece_percent": 32, "daylight_through_a_10_nm_film_percent": 19, "width_of_hyperbolic_range_eV": 0.0, "absorption_of_a_small_sphere_in_water_um2_per_um3": {"400 to 700 nm": 12, "700 to 1350 nm": 3.7}, "mean_interband_ε2_from_800_to_2500_nm": 49}, "structure": {"cell": {"a": 7.192, "c": 32.967}, "sites": [["Ba", "6c", 0, 0, 0.2084], ["Sr", "6c", 0, 0, 0.3648], ["Sn", "18h", 0.1389, 0.8611, 0.9561], ["Sn", "18h", 0.1464, 0.8536, 0.5433]], "relaxed_in": "r²SCAN", "starting_structure": "a calculated one, made by putting other elements into a structure from the Materials Project or the Crystallography Open Database and relaxing it with the learned potential PET-OMat"}, "ground_state": {"method": "r²SCAN", "program": "dft", "energy_above_hull_meV_per_atom": 69, "magnetic_order": "none"}, "notes_on_the_results": {"notes": ["The free electrons' plasma energy is 3.53 eV (2.9 across c and 4.6 along c). The plasmon is given for light polarised along c, where the crystal conducts best. With the transitions between bands, the lowest plasmon lies at 11.90 eV, where that polarisation's ε₁ rises through zero and ε₂, with the free electrons' part, is 0.30.", "For light polarised along c, the ε₂ of the transitions between bands is already over 1 at 0.3 eV, the lowest energy that is looked at, so no onset is given. A clear window, in which it stays under 1 just above the plasmon, is looked for only where the plasmon lies under 5 eV.", "At 633 nm, by axis, ε is −3.3 + 28i across c and −21 + 21i along c. Depending on the polarisation, it reflects 61% across c and 77% along c, a contrast of 16 points.", "The absorption of a small sphere of it in water has no strong, clear peak between 0.5 and 5 eV, but rises to 102 μm² per μm³ by 5 eV. The sphere's plasmon needs ε₁ near −3.5 and a small ε₂.", "From 0.85 eV to 1.32 eV, ε₁ is negative for one polarisation and positive for another, and that is the widest of several such stretches. But to count as hyperbolic it has to be larger in size than ε₂ in both, and no such range is 0.05 eV wide. Within that stretch it comes nearest at 1.20 eV, where ε is 2.1 + 36i across c and −48 + 37i along c.", "The remaining notes are on the crystal's structure and ground state.", "Started from a learned potential's guess instead, DFT relaxes the crystal into another form, with space group R-3m and 31.62 Å³ per atom, which is 5 meV per atom lower.", "Another structure of this formula, one from Alexandria in space group P-6m2, lies 13 meV per atom below the crystal."]}, "run_times": {"this_property": ["r²SCAN single point with independent-particle optics (16 atoms, 196 k-points, 257 bands, k·p interpolation between the k-points): 94 s on 16 vCPUs (Intel Xeon)."]}}